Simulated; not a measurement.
{"formula": "C2H12F4N2O2V", "space_group": "P2_1", "property": "Bader charges", "method": {"name": "r²SCAN+U+rVV10 (U = 1 eV on V), with Bader's analysis of the density", "program": "our DFT code", "known_error": "In our tests on over 100 crystals, our DFT code's and VASP's mean charges of an element differed by 0.01 e in the median, and by about 0.3 e at most, in perchlorates, where our DFT code's match a calculation with all the electrons."}, "notes": ["Sites are numbered by element in the order of the structure's list, and are given only where an element's atoms differ by 0.05 e or more.", "A Bader charge is not an oxidation state: in a salt it's usually smaller, and in an alloy it also counts how the atoms share the space.", "Our own script averages the atoms' charges, and gives any maximum of the density on a bond between two like atoms of a non-metal or metalloid to those atoms.", "The remaining notes are on the crystal's structure and ground state.", "r²SCAN+U+rVV10 can choose the wrong magnetic order, or give one to a crystal that really has none.", "A U can give moments to a compound with one d electron that really has none, as it does the metal SrVO₃, and VO₂, whose ions really pair."], "caution": "The crystal's structure or ground state is in some doubt; see the notes after the results.", "values": {"mean_charges_e": {"N": -1.15, "H": 0.39, "V": 2.24, "C": 0.3, "O": -1.11, "F": -0.76}, "charges_of_unlike_sites_e": {"H1": 0.5, "H2": 0.12, "H3": 0.09, "H4": 0.52, "H5": 0.54, "H6": 0.5, "H7": 0.5, "H8": 0.63, "H9": 0.09, "H10": 0.09, "H11": 0.51, "H12": 0.65, "O1": -1.27, "O2": -0.95}, "mean_basin_volumes_Å3": {"N": 12.8, "H": 3.2, "V": 7.1, "C": 7.9, "O": 17.5, "F": 14.7}}, "structure": {"cell": {"a": 6.545, "b": 5.727, "c": 9.693, "beta": 95.34}, "sites": [["N", "2a", 0.2003, 0, 0.1565], ["N", "2a", 0.2488, 0.5118, 0.4193], ["H", "2a", 0.0788, 0.0809, 0.1963], ["H", "2a", 0.0956, 0.657, 0.1636], ["H", "2a", 0.099, 0.8337, 0.4019], ["H", "2a", 0.1176, 0.4147, 0.3917], ["H", "2a", 0.1667, 0.9907, 0.0498], ["H", "2a", 0.2693, 0.5205, 0.5254], ["H", "2a", 0.3297, 0.0985, 0.18], ["H", "2a", 0.2788, 0.3364, 0.7962], ["H", "2a", 0.3652, 0.6866, 0.1721], ["H", "2a", 0.3698, 0.8486, 0.4117], ["H", "2a", 0.371, 0.4191, 0.3865], ["H", "2a", 0.3504, 0.4386, 0.9435], ["V", "2a", 0.2826, 0.8375, 0.7663], ["C", "2a", 0.2259, 0.7577, 0.2092], ["C", "2a", 0.2358, 0.7552, 0.3658], ["O", "2a", 0.2661, 0.4718, 0.857], ["O", "2a", 0.2886, 0.0927, 0.6932], ["F", "2a", 0.0614, 0.6968, 0.6485], ["F", "2a", 0.0876, 0.8862, 0.8965], ["F", "2a", 0.5023, 0.359, 0.088], ["F", "2a", 0.4763, 0.6825, 0.6578]], "relaxed_in": "r²SCAN+U+rVV10 (U = 1 eV on V)", "starting_structure": "a measured one from the Crystallography Open Database"}, "ground_state": {"method": "r²SCAN+U+rVV10", "program": "our DFT code", "energy_above_hull_meV_per_atom": 62, "magnetic_order": "ferromagnetic", "kind_of_order_is_decided_in_this_method": false}, "notes_on_the_results": {"notes": ["The remaining notes are on the crystal's structure and ground state.", "The magnetic order is undecided, since the lowest states are too close to rank with confidence."]}, "run_times": {"this_property": ["Our DFT code, r²SCAN+U+rVV10 single point with Bader charges (46 atoms, 120 k-points, spin-polarised): 2.5 min on 16 vCPUs (Intel Xeon)."]}}